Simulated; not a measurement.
{"formula": "Cr3Se8", "space_group": "R-3", "property": "relaxed structure and formation energy", "method": {"name": "r²SCAN", "program": "dft", "known_error": "On magnetic metals in our tests, it missed measured formation enthalpies by 0.08 eV per atom and volumes by 2% on average. Its competing phases and elements may have used any of our builds. Put on one zero, their energies agreed within 0.13 meV per atom in nine of ten, but about one magnetic run in fifty ended in another state."}, "notes": ["A learned potential took the relaxation's first steps, and DFT finished it. No distortion of lower symmetry was looked for, except any that an order of spins or orbitals brings, so the crystal may be unstable against one.", "The hull is built from a list of measured and predicted phases of these elements, in the same method. Most of those were relaxed by a learned potential and then loosely by DFT, which in a few left the potential's cell as it was.", "In our tests the cohesive energies of 22 transition metals missed by 0.4 eV per atom on average, and a compound carries its elements' errors in proportion.", "A label such as Se1 counts that element's sites, in the structure's order.", "The formation energy is relative to antiferromagnetic bcc Cr and trigonal Se.", "Our list of phases has no other structure of this formula, so none was compared.", "r²SCAN can give a metal moments that are too large, or that the real one lacks, and can choose the wrong order."], "caution": "Some of these results are doubtful; see the notes after them.", "values": {"formation_energy_eV_per_atom": -0.538, "energy_above_hull_meV_per_atom": 31, "cohesive_energy_eV_per_atom": 3.33, "band_gap_eV": 0.0, "states_at_fermi_level_per_eV_per_atom": 0.03, "unenhanced_sommerfeld_coefficient_mJ_per_K2_per_mol_of_atoms": 0.06, "density_g_per_cm3": 5.68, "volume_Å3_per_atom": 20.92, "magnetic_order": "ferromagnetic", "kind_of_order_is_decided_in_this_method": true, "net_moment_μB_per_formula_unit": 8.01, "dimensions_of_bonding": 3, "is_polar": false, "nearest_neighbours_Å": {"Se–Se": 2.39, "Cr–Se": 2.51}, "neighbours": {"Cr": "6 Se (2 at 2.51, 2 at 2.55 and 2 at 2.57 Å) [CrSe₆ octahedron, angles 84 to 96°]", "Se1": "3 Cr at 2.51 Å and 1 Se at 2.78 Å", "Se2": "1 Se at 2.39 Å and 2 Cr at 2.55 and 2.57 Å"}, "lowest_mixture_of_other_formulas": [{"formula": "Cr2Se3", "space_group": "R-3", "share_of_atoms": 0.682, "formation_energy_eV_per_atom": -0.834, "structure_is_from": "the Materials Project"}, {"formula": "Se", "share_of_atoms": 0.318}], "energy_above_that_mixture_meV_per_atom": 31}, "structure": {"cell": {"a": 8.568, "c": 10.858}, "sites": [["Cr", "9d", 0.5, 0, 0.5], ["Se", "6c", 0, 0, 0.128], ["Se", "18f", 0.0142, 0.2605, 0.3683]], "relaxed_in": "r²SCAN", "before_relaxation": {"source": "a calculated one from the Alexandria database", "space_group": "R-3", "cell": {"a": 8.559, "c": 10.885}, "sites": [["Cr", "9d", 0.5, 0, 0.5], ["Se", "6c", 0, 0, 0.1277], ["Se", "18f", 0.0114, 0.2596, 0.3682]]}}, "notes_on_the_results": {"notes": ["The states at the Fermi level are averaged over about 0.1 eV. Its bands overlap so little that this average may be what gives it most of them, so they and the Sommerfeld coefficient are only rough.", "Through its 6 Se, Cr shares corners with 8 Cr (Cr–Se–Cr 117 to 118°).", "It has no gap, as the valence and conduction bands overlap, by at least 0.09 eV.", "Its bands, in r²SCAN, touch or overlap only slightly, and that functional can close a real gap."]}, "run_times": {"relaxation_and_ground_state": ["The learned potential PET-OMat, first guess at the structure, which DFT may not use (11 atoms): 8 s on 4 vCPUs (AMD EPYC).", "r²SCAN single point, 2 runs (11 atoms): 11 s (200 k-points, light settings) and 14 s (54 k-points, spin-polarised) on 4 vCPUs (AMD EPYC).", "r²SCAN single point, 10 runs (spin-polarised): from 10 s (11 atoms, 200 k-points, light settings) to 56 s (44 atoms, 64 k-points, light settings) on 16 vCPUs (AMD EPYC), summing to 4.7 min.", "r²SCAN relaxation, 2 runs (spin-polarised): 21 s (11 atoms, 196 k-points, 7 steps) and 61 s (22 atoms, 50 k-points, 6 steps) on 16 vCPUs (AMD EPYC).", "r²SCAN single point with band energies, 3 runs (11 atoms, 432 k-points, spin-polarised): from 20 s (bands at 6 k-points) to 31 s (bands at 156 k-points) on 16 vCPUs (AMD EPYC), summing to 76 s.", "Together these used 2.0 vCPU-hours."]}}